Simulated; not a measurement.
{"formula": "Cs2KMnF6", "space_group": "I4/mmm", "property": "magnetic ordering temperature, exchange couplings and magnons", "method": {"name": "r²SCAN+U (U = 1.7 eV on Mn) fit to collinear orders' energies, with a classical Monte Carlo", "program": "The DFT code and UppASD 6.0.2", "known_error": "On oxides and fluorides with a U it was mostly too low, and came within a quarter of the measured ordering temperature for 7 of 9 in our first test but only 1 of 11 in a second, where it gave 0.1 to 2 times the measured one, and it was far too high for a ferromagnetic iodide."}, "notes": ["These values belong to the calculated collinear order, which may well not be the real one, and another order would have others.", "The couplings are from the energies of collinear orders, with the relaxed crystal held. 14 runs were made, in cells of up to 40 atoms. The k-meshes have 12 to 36 points.", "The model leaves out anisotropy, which can hold a collinear order against a small gain.", "The Curie–Weiss temperature is much rougher than an ordering temperature, and can have the wrong sign where couplings compete.", "A coupling's neighbours are the number of such pairs that an atom of its first site has, on average.", "With the same couplings, quantum spins S would have mean-field and Curie–Weiss temperatures (S + 1)/S times as large as these classical ones.", "With a U the couplings and magnons may still be too strong. Classical spins order too low, which can hide that in the temperature.", "The remaining notes are on the crystal's structure and ground state.", "In our tests on five chlorides and bromides, the gap in r²SCAN with a U was up to 1.5 eV too narrow. We have tested no fluoride, whose gap may be several eV too narrow.", "r²SCAN+U can choose the wrong magnetic order, or give one to a crystal that really has none."], "caution": "Some of these results are doubtful; see the notes after them.", "structure": {"cell": {"a": 6.293, "c": 9.332}, "sites": [["Cs", "4d", 0, 0.5, 0.25], ["K", "2a", 0, 0, 0], ["Mn", "2b", 0, 0, 0.5], ["F", "4e", 0, 0, 0.2743], ["F", "8h", 0.2893, 0.2893, 0]], "relaxed_in": "r²SCAN+U (U = 1.7 eV on Mn)", "starting_structure": "a calculated one from the Materials Project"}, "values": {"curie_temperature_K": null, "mean_field_temperature_K": null, "curie_weiss_temperature_K": -0.21, "model_keeps_the_order": false, "magnon_bandwidth_meV": null, "mean_spins_with_what_they_induce_μB": {"Mn": 4.0}, "chief_couplings": [{"pair": "Mn–Mn", "distance_Å": 6.29, "neighbours": 4, "J_meV": -0.01}, {"pair": "Mn–Mn", "distance_Å": 6.45, "neighbours": 8, "J_meV": 0.0}, {"pair": "Mn–Mn", "distance_Å": 8.9, "neighbours": 4, "J_meV": 0.01}, {"pair": "Mn–Mn", "distance_Å": 9.33, "neighbours": 2, "J_meV": -0.03}]}, "measured": ["Measured: Curie-Weiss temperature -5 K (powder, magnetic susceptibility)."], "ground_state": {"method": "r²SCAN+U", "program": "dft", "energy_above_hull_meV_per_atom": 0, "magnetic_order": "ferromagnetic", "kind_of_order_is_decided_in_this_method": false}, "notes_on_the_results": {"notes": ["They are fitted to E = −Σ J e·e over pairs of unit vectors, so a positive J favours parallel spins. There are 4 couplings, out to 9.3 Å, which take in those of longer bonds. The fit misses the energies by 0.00 meV per spin, where those energies span 0.13 meV per spin. One of the orders lies 0.11 meV per spin below the calculated order.", "All of one atom's couplings add up to: Mn −0.05 meV.", "Cooled in UppASD, the model ends in a spiral or canted state, 0.11 meV per spin below this order. In that state the Mn–Mn pairs at 6.29 Å that are parallel in this order have a mean cosine of −1.00, and the Mn–Mn pairs at 9.33 Å that are parallel in this order have a mean cosine of −1.00.", "In a classical Monte Carlo (UppASD) the cooled state orders at 0.49 K, against 0.62 K in mean field. Since that state isn't the collinear order that was calculated, neither of its temperatures is given as a value. The order's stiffness depends on distant couplings, which stand in for all longer ones, so the Monte Carlo's figure is rough.", "The remaining notes are on the crystal's structure and ground state.", "The magnetic order is undecided, since the lowest states are too close to rank with confidence."]}, "run_times": {"this_property": ["r²SCAN+U single point, 10 runs (spin-polarised): from 19 s (20 atoms, 36 k-points) to 50 s (40 atoms, 16 k-points) on 4 vCPUs (AMD EPYC), summing to 5.4 min.", "r²SCAN+U single point, 4 runs (40 atoms, spin-polarised): from 12 s to 18 s (both of those: 12 k-points) on 16 vCPUs (AMD EPYC), summing to 60 s.", "UppASD, classical Heisenberg Monte Carlo temperature scan with the model's ground state (1 spin and 9 couplings per cell, supercells of some thousands of spins): 25 s on 16 vCPUs (AMD EPYC).", "Together these used 44 vCPU-minutes."]}}